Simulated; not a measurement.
{"formula": "Ca5Sb3F", "space_group": "I4/mcm", "property": "large polarons", "method": {"name": "r²SCAN+rVV10, by Fröhlich's model and Feynman's solution of it, from the band masses, the Born charges and the vibrations at Γ, with the response to a field in r²SCAN", "program": "dft", "known_error": "In our tests on six simple semiconductors and halides, the electrons' coupling lay within 20% of the value that follows from measurements in five (listed by Devreese, arXiv:cond-mat/0004497) and was half of it in CuCl (whose measured phonon we took from memory), and holes, edges of d or f bands and compounds of Pb, Bi or Po weren't tested."}, "notes": ["Spin–orbit coupling is left out. Where an edge is made of the levels of Sb, other than s levels, it can change that carrier's mass severalfold, and the other values change with the mass.", "Masses are in electron masses, at the polar phonons' energy from each band edge, and α is the Fröhlich coupling. The model leaves out short-range forces, which can trap a carrier whatever its α.", "Here k is in the reciprocal vectors of the cell that is given.", "The remaining notes are on the crystal's structure and ground state.", "Without spin–orbit coupling, a narrow gap in r²SCAN+rVV10 of a compound of Sb, Te, Hg or Tl can be too wide as well as too narrow.", "With spin–orbit coupling a gap in r²SCAN+rVV10 is usually too narrow, so it needn't be nearer the real one than the gap without."], "caution": "Some of these results are doubtful; see the notes after them.", "values": {"electron_frohlich_coupling": 1.27, "electron_polaron_binding_meV": 30, "electron_polaron_mass_m_e": 0.83, "hole_frohlich_coupling": 0.879, "hole_polaron_binding_meV": 21, "hole_polaron_mass_m_e": 0.39, "mean_longitudinal_polar_phonon_meV": 23}, "structure": {"cell": {"a": 8.442, "c": 13.827}, "sites": [["Ca", "4c", 0, 0, 0], ["Ca", "16l", 0.148, 0.648, 0.1411], ["Sb", "4a", 0, 0, 0.25], ["Sb", "8h", 0.3438, 0.8438, 0], ["F", "4b", 0, 0.5, 0.25]], "relaxed_in": "r²SCAN+rVV10", "starting_structure": "a guess, made by putting other elements into another crystal's structure, and relaxing or resizing it with learned potentials"}, "ground_state": {"method": "r²SCAN+rVV10", "program": "dft", "energy_above_hull_meV_per_atom": 0, "magnetic_order": "none"}, "notes_on_the_results": {"notes": ["ε∞ is 9.35 and ε₀ is 21.1, and 1/ε∞ − 1/ε₀, as a mean over directions, is 0.0594. The longitudinal polar modes that screen most lie between 10 and 39 meV. One mean stands for them only roughly.", "Electrons, at the zone-boundary point k = (0.5, 0.5, 0): the conductivity mass is 0.62, and α uses ⟨√m⟩² = 0.74. Summed over the polar modes, α is 1.27, and with a mean phonon of 23 meV the length √(ħ/2mω) is 15.0 Å. The polaron is bound by 29.6 meV, and its mass is 0.83. With the band's anisotropy, the coupling is taken to add to the polaron's mass as α = 1.60 would in a round band. By direction and band, the masses run from about 0.32 to 2.7 or more, so one mass stands for them only roughly. Another valley at a point near k = (0, 0, 0.63), 0.08 eV further from the gap, is left out.", "Holes, at Γ: the conductivity mass is 0.33, and α uses ⟨√m⟩² = 0.35, over 2 bands. Summed over the polar modes, α is 0.88, and with a mean phonon of 23 meV the length √(ħ/2mω) is 21.5 Å. The polaron is bound by 20.7 meV, and its mass is 0.39. With the band's anisotropy, the coupling is taken to add to the polaron's mass as α = 1.03 would in a round band. By direction and band, the masses run from about 0.12 to 1.2 or more, so one mass stands for them only roughly.", "With so narrow a calculated gap, ε∞ and a light band's mass can be far off, and the polarons' values with them."]}, "run_times": {"this_property": ["r²SCAN+rVV10 finite-difference Γ-point phonons with their ground state (18 atoms, 75 k-points): 80 s on 16 vCPUs (AMD EPYC).", "r²SCAN DFPT permittivity and Born charges with their ground state (18 atoms, 75 k-points, 7×7×7 k-mesh for the density and further k-points of its own for the field's response): 2.5 min on 16 vCPUs (AMD EPYC).", "r²SCAN+rVV10 single point with band energies, 5 runs (18 atoms, 75 k-points): from 4 s (bands at 6 k-points) to 21 s (bands at 49 k-points) on 16 vCPUs, summing to 62 s.", "Together these used 78 vCPU-minutes."]}}